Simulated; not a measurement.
{"formula": "Zn2TiO4", "space_group": "Fd-3m", "property": "spin–orbit splittings at the band edges", "method": {"name": "r²SCAN with spin–orbit coupling", "program": "dft", "known_error": "In our tests on 11 semiconductors with no atom heavier than tellurium, r²SCAN's split-off energies were typically 5% under the measured ones (in Carrier and Wei, arXiv:cond-mat/0403409), while its gaps are usually too narrow, and its spin splittings have had only one test against measurement (Sakano et al., arXiv:1205.3005)."}, "notes": ["The bands, and so the gap, were made self-consistent with spin–orbit coupling, with no atom moved.", "The crystal has an inversion, which with time reversal keeps every level twofold, so no band's spins are split.", "Coordinates of k are in the reciprocal axes of the conventional cell.", "The remaining notes are on the crystal's structure and ground state.", "In a wide-gap oxide of Ti, V, Nb, Ta, Mo or W, the gap in r²SCAN is typically 0 to 15% below the measured edge of absorption, by our tests."], "caution": "The crystal's structure or ground state is in some doubt; see the notes after the results.", "structure": {"origin_choice": 2, "cell": {"a": 8.436}, "sites": [["Zn", "16c", 0, 0, 0], ["Ti", "8b", 0.375, 0.375, 0.375], ["O", "32e", 0.2491, 0.2491, 0.2491]], "relaxed_in": "r²SCAN", "starting_structure": "a calculated one from the Open Quantum Materials Database"}, "values": {"r²SCAN_gap_without_the_coupling_eV": 3.82, "r²SCAN_gap_with_the_coupling_eV": 3.81, "valence_top_at": "Γ", "conduction_bottom_at": "near k = (1, 0.25, 0.25)", "valence_split_off_energy_eV": 0.007, "valence_spin_splitting_meV": 0, "valence_spin_splitting_coefficient_α_eV_Å": 0, "conduction_spin_splitting_meV": 0, "conduction_spin_splitting_coefficient_α_eV_Å": 0}, "measured": ["Measured: optical gap 3.44 eV (cubic inverse spinel, direct Tauc plot, phase assigned within multiphase powder, diffuse reflectance Tauc plot).", "Measured: optical gap 3.56 eV (cubic inverse spinel, direct Tauc plot, phase assigned within multiphase powder, diffuse reflectance Tauc plot)."], "ground_state": {"method": "r²SCAN", "program": "dft", "energy_above_hull_meV_per_atom": 52, "magnetic_order": "none"}, "notes_on_the_results": {"notes": ["Without the coupling, the valence edge at Γ is a threefold level. With it, the edge there is twofold, counting spins, and a fourfold level lies 7.1 meV lower, which is the split-off energy. The coupling has the reverse of its sign in p orbitals, so papers often give this energy a minus sign.", "Without the coupling, the conduction edge isn't a threefold level that lies clear of the other bands, so it gets no split-off energy.", "The remaining notes are on the crystal's structure and ground state.", "Another structure of this formula, a measured one (COD 1544334) in space group P4_322, lies 39 meV per atom below the crystal."]}, "run_times": {"this_property": ["r²SCAN+SOC single point with band energies (14 atoms, 4×4×4 k-mesh, with a search for the band edges over many further k-points): 7 s on 16 vCPUs (AMD EPYC)."]}}